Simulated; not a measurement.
{"formula": "TaFeGe", "space_group": "Pnma", "property": "surface energy and work function", "of": {"face": "(1 0 0)", "termination": "Ta, with Fe at 0.62 Å beneath it as cut"}, "method": {"name": "r²SCAN on a slab", "program": "dft", "known_error": "In our r²SCAN tests on four faces of Fe and Ni, work functions were 0.25 to 1.0 eV too low, and Fe's mean surface energy matched measurement; other magnets' are untested."}, "notes": ["The slab was started in the crystal's magnetic order, and no other was tried at the face.", "The surface stress is rough: in our test on one face of a metal, it went from 0.8 to 1.9 N/m with the mesh and the thickness.", "The moments are sizes, for each element's outermost atoms, however deep those lie. Each is within a sphere whose radius is about 0.4 of its atom's shortest bond, so a change in that bond at the face changes the value by that alone.", "The cut breaks 22.1 Ta–Fe (2.97 to 3.10 Å), 14.7 Ta–Ge (2.64 Å), 14.7 Ta–Ta (3.09 to 3.47 Å), 7.4 Fe–Fe (2.66 Å) and 7.4 Fe–Ge (2.45 Å) bonds per nm², for the two new faces together.", "The slab is bare and stoichiometric. A learned potential (PET-OMat) chose its cut and starting positions, from which r²SCAN relaxed it. A reconstruction may have been missed, and no other thickness was tried.", "The values leave out spin–orbit coupling.", "The remaining notes are on the crystal's structure and ground state.", "r²SCAN can give a metal moments that are too large, or that the real one lacks, and can choose the wrong order."], "structure": {"cell": {"a": 6.413, "b": 3.565, "c": 7.626}, "sites": [["Ta", "4c", 0.0378, 0.25, 0.1627], ["Fe", "4c", 0.1351, 0.25, 0.5615], ["Ge", "4c", 0.2634, 0.25, 0.8643]], "relaxed_in": "r²SCAN", "starting_structure": "a calculated one from the Materials Project", "slab": {"atoms": 24, "thickness_A": 12.8, "surface_cell": {"a": 3.57, "b": 7.63, "gamma": 90.0}}}, "values": {"surface_energy_J_per_m2": 2.63, "work_function_eV": 3.83, "tensile_surface_stress_averaged_over_directions_N_per_m": -3.9, "outer_atoms_move_out_from_slab_middle_A": {"Ta": -0.47}, "moment_within_spheres_of_topmost_atoms_μB": {"Fe": 2.28}, "their_moment_within_spheres_in_the_crystal_μB": {"Fe": 2.51}}, "ground_state": {"method": "r²SCAN", "program": "dft", "energy_above_hull_meV_per_atom": 0, "magnetic_order": "antiferromagnetic"}, "run_times": {"this_property": ["The learned potential PET-OMat, first guess at the structure, which DFT may not use (12 atoms): 10 s on 4 vCPUs (AMD EPYC).", "The learned potential PET-OMat, screening and relaxations of candidate slabs, 3 runs (at most 96 atoms): from 43 s (1 face) to 3.4 min (13 faces) on 16 vCPUs, summing to 5.0 min.", "r²SCAN relaxation in a fixed cell, 3 runs (spin-polarised, cell with vacuum): from 77 s (24 atoms, 66 k-points, 6 steps) to 1.9 min (24 atoms, 55 k-points, 10 steps) on 16 vCPUs (Intel Xeon), summing to 5.0 min.", "r²SCAN single point, 6 runs (spin-polarised): from 58 s (12 atoms, 1,296 k-points) to 2.4 min (36 atoms, 96 k-points, cell with vacuum) on 16 vCPUs (Intel Xeon), summing to 9.1 min.", "Together these used 5.1 vCPU-hours.", "These runs were for 3 cuts of its faces together."]}}